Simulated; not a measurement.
{"formula": "Ni3Si", "space_group": "Pm-3m", "property": "surface energy and work function", "of": {"face": "(1 1 0)", "terminations": ["NiSi, with 2 Ni at 1.22 Å beneath it as cut", "2 Ni, with NiSi at 1.22 Å beneath it as cut"]}, "method": {"name": "r²SCAN on a slab", "program": "dft", "known_error": "In our r²SCAN tests, work functions were 0.2 eV too low on average and up to 0.7 (37 faces of 16 crystals), and five elements' mean surface energies within 21% of measurement; compounds' are untested."}, "notes": ["The slab has no spin, so any moment that Ni would take up at the face is left out.", "The surface stress is rough: in our test on one face of a metal, it went from 0.8 to 1.9 N/m with the mesh and the thickness.", "The cut breaks 35.3 Ni–Ni (2.45 Å) and 35.3 Ni–Si (2.45 Å) bonds per nm², for the two new faces together.", "The slab's two sides differ, so its energy and stress are their means, and any pair of numbers is in the order of the terminations.", "The slab is bare and stoichiometric. A learned potential (PET-OMat) chose its cut and starting positions, from which r²SCAN relaxed it, with its middle held. A reconstruction may have been missed, and no other thickness was tried."], "caution": "The crystal's structure or ground state is in some doubt; see the notes after the results.", "values": {"mean_surface_energy_J_per_m2": 2.59, "work_function_eV": [4.62, 4.36], "mean_tensile_surface_stress_averaged_over_directions_N_per_m": 1.8, "outer_atoms_move_out_from_slab_middle_A": [{"Ni": -0.06, "Si": -0.18}, {"Ni": -0.1}]}, "structure": {"cell": {"a": 3.464}, "sites": [["Ni", "3c", 0, 0.5, 0.5], ["Si", "1a", 0, 0, 0]], "relaxed_in": "r²SCAN", "starting_structure": "a calculated one from the Materials Project", "slab": {"atoms": 24, "thickness_A": 14.7, "surface_cell": {"a": 3.46, "b": 4.9, "gamma": 90.0}}}, "ground_state": {"method": "r²SCAN", "program": "dft", "energy_above_hull_meV_per_atom": 0, "magnetic_order": "none"}, "notes_on_the_results": {"notes": ["Another cut of this face gives 2.55 J/m².", "Another cut of this face gives 2.56 J/m².", "The remaining notes are on the crystal's structure and ground state.", "Learned potentials relaxed some other structures of this formula and put them higher, and DFT didn't calculate them, so one may still be lower."]}, "run_times": {"this_property": ["The learned potential PET-OMat, screening and relaxations of candidate slabs, 3 runs (at most 112 atoms): from 29 s (1 face) to 73 s (8 faces) on 16 vCPUs, summing to 2.3 min.", "r²SCAN relaxation in a fixed cell, 5 runs (cell with vacuum): from 45 s (28 atoms, 64 k-points, 4 steps) to 7.8 min (48 atoms, 48 k-points, 5 steps) on 16 vCPUs (AMD EPYC), summing to 17 min.", "r²SCAN single point, 5 runs (cell with vacuum): from 20 s (28 atoms, 144 k-points) to 4.2 min (48 atoms, 96 k-points) on 16 vCPUs, summing to 8.4 min.", "r²SCAN single point, 4 runs: from 22 s (4 atoms, 4,864 k-points) to 2.6 min (8 atoms, 2,592 k-points) on 4 vCPUs (AMD EPYC), summing to 4.4 min.", "Together these used 7.5 vCPU-hours.", "These runs were for 5 cuts of its faces together."]}}